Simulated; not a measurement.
{"material": "amorphous SiO₂/largely crystalline HfO₂ with an oxide layer of 75% Ta and 25% Ba", "family": "dipole layers between amorphous silica and largely crystalline hafnia", "design": {"dopant": "Ta", "codopant": "Ba", "share": 25}, "added_cations_1e14_per_cm2": {"Ba": 1.81, "Ta": 5.44}, "method": "Learned potentials made this structure. NEP89 quenched the two films, and PET-MAD relaxed them, and then, with every mass set to 25 u, melted the middle of the stack at 5000 K, held it at 3200 K for 4.5 ps, cooled it to 1400 K in 9 ps and then to 100 K, and relaxed it. r²SCAN at 500 eV (PAW, Γ point, dipole correction) then relaxed it for up to 12 steps, towards 0.12 eV/Å. Atoms tagged 0 stayed where the potentials put them, and those tagged 2 moved as one body. The undoped stacks' and crystalline oxides' values were calculated beforehand in the DFT code, with the same PAW files. A threshold shift is the vacuum step of a blank, which is the same stack with a layer of HfO₂, less this stack's.", "check_against_measurements": "This method missed its check: for six elements, differences between mean shifts were 0.32 V off, where 0.25 was allowed and predicting no change gives 0.44. That supports a large change's direction, and not its size. The other quantities are unchecked. No measured shift was compared for Ba.", "limits": "There is no silicon channel, gate metal or fixed charge, and the layer was put at the interface by hand. The potentials have no explicit long-range electrostatics. PET-MAD's energies favour large dipoles more than r²SCAN's do, so it probably exaggerates differences between layers. The slab's free faces can set its gap. The melt's height is fixed by an assumed volume for each oxide, which the added thickness mostly repeats.", "note": "This is one small glass. Its step scatters from glass to glass by 0.6 to 1.2 V, depending on the layer, so only the mean of many is a prediction. A state's shares are as the DFT code divides it among the atoms, and another division would give other shares.", "zero_of_the_shifts": "The blank only adds HfO₂ to HfO₂, which should shift nothing, yet its vacuum step lies 0.26 ± 0.05 V from that of the stack with no layer, for an unknown cause. So the zero of these shifts is unsure by about that much, and those from the blank were mostly more negative than the measured ones.", "threshold_shift_of_all_cells_V": {"mean": -0.51, "standard_error": 0.082, "cells": 127, "mean_from_the_stack_with_no_layer": -0.246}, "r2SCAN": {"vacuum_step_hafnia_less_silica_eV": 0.518, "slab_gap_eV": 3.015, "highest_filled_state_shares": {"O": 0.95, "Si": 0.0, "Hf": 0.05, "Ba": 0.0, "Ta": 0.0}, "lowest_empty_state_shares": {"O": 0.4, "Si": 0.0, "Hf": 0.09, "Ba": 0.0, "Ta": 0.5}, "threshold_shift_V": -2.214, "largest_force_left_eV_per_angstrom": 1.598, "dopants": {"Ba": {"effective_coordination_number": 5.62, "oxygen_bond_angstrom": 2.729, "share_of_its_oxygens_on_Si": 0.33, "share_of_its_oxygens_on_Hf": 0.58}, "Ta": {"effective_coordination_number": 5.15, "oxygen_bond_angstrom": 1.947, "share_of_its_oxygens_on_Si": 0.04, "share_of_its_oxygens_on_Hf": 0.81}}, "Si_O_Si_bridges": 47, "oxygens_on_one_Si": 2, "O_O_bonds": 0}, "structure_from_the_learned_potentials": {"cell_angstrom": [10.5, 10.5, 30.0], "elements": "O O O O O Si Si O O O O O O O Si O O Si O O O Si Si Si Si O O Si O O O Si O Si O O O O O O O Si O O O Si O Si O O Si Si O O Si O Si O O Si Si O O O Si O Si O O Si O Si O O O O Hf Hf O Hf Hf O O O O O O O O Hf O O Hf Hf O Hf O Hf Hf O O O Hf O Hf Hf O Hf O Hf O O O O Hf O Hf Hf O Hf O Hf O Hf O O O O O O O O O O O O O O O Hf Hf Hf O O Ba Ta O O O O Ba Ta O O Ta O O O O Ta O O Ta O O O O O Ta", "tags": "0001000011000001111000010111010011111001001001101011111011010011100111102112122122111112222121222111112112221121221212221112111222121122212121121111111111111111111111111", "positions_angstrom": [[8.595, 2.858, 5.313], [7.49, 2.323, 7.624], [4.572, 2.184, 7.908], [4.394, 6.288, 12.179], [8.938, 7.068, 8.565], [7.246, 3.088, 6.215], [4.482, 1.883, 6.319], [7.182, 4.684, 6.497], [7.925, 3.037, 11.737], [4.808, 0.097, 9.566], [0.291, 10.341, 7.978], [3.583, 8.041, 5.862], [9.866, 8.601, 6.272], [5.073, 6.066, 6.426], [10.054, 2.414, 5.916], [9.93, 4.704, 11.678], [1.868, 5.683, 12.159], [4.652, 1.715, 9.44], [3.318, 2.109, 10.248], [5.875, 2.416, 5.635], [7.478, 7.368, 6.463], [3.532, 6.531, 6.466], [8.811, 2.454, 8.546], [4.493, 7.888, 11.9], [6.568, 6.095, 7.0], [8.793, 3.802, 9.409], [2.37, 9.844, 10.433], [2.657, 2.301, 11.73], [2.935, 6.519, 7.986], [3.39, 4.976, 10.095], [10.207, 0.818, 5.578], [3.209, 9.513, 6.449], [3.466, 3.627, 12.36], [10.074, 8.827, 11.776], [0.783, 9.646, 12.541], [1.106, 2.483, 11.763], [8.982, 1.15, 9.483], [2.65, 5.409, 5.652], [6.499, 6.269, 8.621], [5.964, 2.333, 10.179], [4.184, 0.282, 6.074], [2.167, 3.931, 6.193], [0.96, 5.728, 9.695], [8.343, 9.506, 8.09], [10.048, 2.59, 7.526], [7.651, 6.86, 9.606], [2.948, 0.835, 12.56], [9.527, 10.202, 8.988], [7.784, 5.733, 10.777], [0.786, 3.398, 5.489], [3.328, 5.119, 11.726], [2.317, 9.926, 12.035], [9.977, 9.401, 10.284], [4.303, 8.147, 10.297], [0.541, 5.838, 11.268], [2.064, 4.099, 7.827], [3.672, 9.447, 9.541], [3.282, 8.735, 12.664], [1.741, 9.798, 5.854], [8.56, 4.312, 10.899], [8.673, 8.107, 7.296], [3.147, 9.31, 8.051], [10.396, 7.263, 11.66], [5.88, 8.569, 12.437], [7.194, 9.212, 11.703], [3.262, 2.797, 5.788], [2.335, 5.307, 8.898], [7.317, 8.283, 10.349], [7.042, 0.353, 11.59], [6.659, 1.951, 11.586], [8.626, 9.05, 12.493], [0.245, 10.005, 6.388], [3.955, 2.774, 24.62], [10.494, 9.916, 21.024], [3.787, 2.109, 15.211], [1.514, 2.774, 24.68], [6.174, 2.61, 19.114], [2.663, 4.523, 24.255], [9.163, 8.023, 22.666], [8.989, 1.146, 20.492], [0.075, 6.272, 23.156], [9.204, 9.778, 24.616], [5.139, 6.244, 21.116], [10.331, 2.702, 20.971], [5.367, 0.739, 18.333], [5.71, 4.52, 18.542], [2.315, 7.755, 16.48], [9.203, 2.777, 24.619], [6.762, 2.775, 24.673], [2.662, 1.023, 24.254], [6.443, 1.026, 22.855], [1.016, 6.058, 17.803], [7.909, 4.525, 24.247], [9.273, 7.928, 20.506], [1.514, 9.771, 24.679], [0.076, 2.775, 23.15], [9.166, 1.031, 22.662], [6.896, 0.589, 16.771], [10.045, 4.938, 16.904], [5.149, 9.608, 21.009], [2.954, 4.859, 15.615], [10.359, 9.423, 16.03], [2.662, 8.022, 24.256], [10.04, 4.287, 18.914], [1.234, 3.096, 19.425], [5.325, 6.275, 23.146], [6.439, 4.526, 22.856], [7.91, 8.024, 24.248], [8.162, 4.244, 16.91], [4.069, 4.676, 20.397], [3.915, 1.026, 22.668], [1.614, 10.1, 17.68], [6.763, 6.276, 24.672], [3.956, 9.778, 24.626], [6.396, 9.904, 19.518], [3.914, 8.029, 22.669], [2.974, 5.903, 17.3], [7.912, 1.026, 24.246], [1.191, 1.024, 22.864], [0.078, 9.773, 23.149], [6.131, 2.643, 16.771], [8.984, 4.755, 20.525], [7.775, 3.068, 20.352], [5.325, 2.775, 23.147], [10.341, 6.287, 21.083], [2.117, 1.303, 19.893], [6.546, 1.017, 14.836], [1.189, 4.526, 22.869], [1.516, 6.272, 24.687], [3.958, 6.275, 24.623], [0.792, 2.458, 17.487], [6.764, 9.776, 24.674], [9.851, 6.784, 16.131], [10.394, 8.376, 18.845], [9.16, 4.531, 22.664], [3.912, 4.529, 22.666], [9.204, 6.274, 24.627], [5.335, 8.248, 18.82], [1.191, 8.019, 22.867], [4.112, 7.889, 20.505], [5.324, 9.776, 23.15], [2.168, 3.142, 16.09], [2.424, 8.82, 20.158], [6.441, 8.026, 22.857], [9.98, 2.347, 13.564], [6.109, 7.957, 17.088], [5.994, 4.42, 14.942], [7.595, 1.1, 18.947], [4.932, 6.428, 16.76], [7.352, 6.613, 16.682], [3.129, 9.928, 15.335], [0.498, 7.927, 17.059], [5.028, 2.887, 20.68], [7.43, 9.268, 17.756], [1.319, 10.184, 19.589], [5.621, 9.348, 15.968], [8.801, 1.153, 16.358], [8.065, 6.453, 19.955], [8.036, 9.681, 20.624], [0.062, 0.707, 16.828], [10.139, 0.722, 18.867], [2.792, 3.85, 17.985], [6.434, 4.877, 16.761], [0.395, 3.98, 15.42], [5.729, 2.356, 12.835], [2.217, 4.277, 20.568], [3.496, 6.333, 19.249], [1.15, 1.28, 15.346], [5.517, 2.564, 14.742]]}, "structure_after_r2SCAN": {"cell_angstrom": [10.5, 10.5, 30.0], "elements": "O O O O O Si Si O O O O O O O Si O O Si O O O Si Si Si Si O O Si O O O Si O Si O O O O O O O Si O O O Si O Si O O Si Si O O Si O Si O O Si Si O O O Si O Si O O Si O Si O O O O Hf Hf O Hf Hf O O O O O O O O Hf O O Hf Hf O Hf O Hf Hf O O O Hf O Hf Hf O Hf O Hf O O O O Hf O Hf Hf O Hf O Hf O Hf O O O O O O O O O O O O O O O Hf Hf Hf O O Ba Ta O O O O Ba Ta O O Ta O O O O Ta O O Ta O O O O O Ta", "tags": "0001000011000001111000010111010011111001001001101011111011010011100111102112122122111112222121222111112112221121221212221112111222121122212121121111111111111111111111111", "positions_angstrom": [[8.595, 2.858, 5.313], [7.49, 2.323, 7.624], [4.572, 2.184, 7.908], [4.466, 6.248, 12.121], [8.938, 7.068, 8.565], [7.246, 3.088, 6.215], [4.482, 1.883, 6.319], [7.182, 4.684, 6.497], [7.95, 2.993, 11.687], [4.785, 0.104, 9.571], [0.291, 10.341, 7.978], [3.583, 8.041, 5.862], [9.866, 8.601, 6.272], [5.073, 6.066, 6.426], [10.054, 2.414, 5.916], [9.985, 4.701, 11.674], [1.95, 5.595, 12.147], [4.605, 1.718, 9.454], [3.2, 2.103, 10.143], [5.875, 2.416, 5.635], [7.478, 7.368, 6.463], [3.532, 6.531, 6.466], [8.811, 2.454, 8.546], [4.524, 7.842, 11.813], [6.568, 6.095, 7.0], [8.829, 3.8, 9.406], [2.368, 9.773, 10.46], [2.704, 2.272, 11.694], [2.935, 6.519, 7.986], [3.43, 4.961, 10.047], [10.207, 0.818, 5.578], [3.209, 9.513, 6.449], [3.622, 3.558, 12.257], [10.126, 8.819, 11.772], [0.798, 9.702, 12.537], [1.172, 2.477, 11.957], [8.983, 1.148, 9.475], [2.65, 5.409, 5.652], [6.499, 6.269, 8.621], [5.846, 2.322, 10.334], [4.184, 0.282, 6.074], [2.167, 3.931, 6.193], [0.99, 5.744, 9.711], [8.343, 9.506, 8.09], [10.048, 2.59, 7.526], [7.669, 6.81, 9.607], [3.09, 0.812, 12.456], [9.527, 10.202, 8.988], [7.826, 5.692, 10.773], [0.786, 3.398, 5.489], [3.409, 5.057, 11.676], [2.364, 9.907, 12.075], [9.973, 9.368, 10.271], [4.343, 8.125, 10.23], [0.6, 5.822, 11.295], [2.064, 4.099, 7.827], [3.663, 9.445, 9.542], [3.314, 8.655, 12.612], [1.741, 9.798, 5.854], [8.618, 4.272, 10.922], [8.673, 8.107, 7.296], [3.147, 9.31, 8.051], [10.524, 7.269, 11.712], [5.891, 8.551, 12.426], [7.244, 9.158, 11.675], [3.262, 2.797, 5.788], [2.335, 5.307, 8.898], [7.31, 8.22, 10.343], [7.097, 0.269, 11.457], [6.74, 1.871, 11.615], [8.661, 8.97, 12.476], [0.245, 10.005, 6.388], [5.788, 1.918, 24.542], [12.305, 9.023, 20.943], [5.259, 0.938, 15.615], [3.346, 1.917, 24.603], [7.936, 1.779, 19.066], [4.496, 3.667, 24.177], [10.996, 7.166, 22.588], [10.746, 0.27, 20.443], [1.907, 5.416, 23.078], [11.037, 8.922, 24.538], [6.932, 5.435, 21.029], [12.109, 1.817, 20.896], [7.093, -0.082, 18.249], [7.35, 3.723, 18.571], [4.026, 6.8, 16.264], [11.036, 1.921, 24.541], [8.595, 1.919, 24.595], [4.495, 0.166, 24.176], [8.276, 0.169, 22.777], [2.752, 5.305, 17.748], [9.742, 3.668, 24.17], [11.059, 7.05, 20.455], [3.346, 8.915, 24.601], [1.909, 1.918, 23.072], [10.998, 0.175, 22.585], [8.299, -0.146, 16.541], [11.717, 4.206, 16.969], [6.956, 8.718, 20.904], [5.11, 3.607, 15.598], [11.858, 8.523, 15.931], [4.495, 7.165, 24.178], [11.86, 3.444, 18.878], [2.992, 2.15, 19.346], [7.157, 5.419, 23.068], [8.271, 3.669, 22.778], [9.742, 7.168, 24.17], [9.835, 3.447, 16.951], [5.906, 3.818, 20.367], [5.748, 0.169, 22.591], [3.19, 9.127, 17.449], [8.595, 5.419, 24.594], [5.788, 8.921, 24.548], [8.19, 9.051, 19.39], [5.747, 7.173, 22.591], [4.692, 4.965, 17.227], [9.745, 0.169, 24.168], [3.024, 0.168, 22.787], [1.911, 8.916, 23.072], [7.638, 1.928, 16.826], [10.802, 3.886, 20.487], [9.571, 2.267, 20.266], [7.158, 1.918, 23.069], [12.165, 5.437, 21.012], [3.858, 0.332, 19.664], [7.908, 0.689, 14.613], [3.022, 3.669, 22.791], [3.348, 5.416, 24.609], [5.791, 5.419, 24.545], [2.396, 1.435, 17.436], [8.596, 8.919, 24.596], [11.504, 5.992, 16.135], [12.129, 7.513, 18.765], [10.993, 3.674, 22.586], [5.744, 3.672, 22.588], [11.037, 5.418, 24.55], [7.025, 7.445, 18.654], [3.024, 7.163, 22.789], [5.886, 7.047, 20.404], [7.157, 8.919, 23.072], [3.643, 2.171, 16.017], [4.187, 7.909, 19.934], [8.273, 7.17, 22.779], [10.536, 2.021, 14.047], [7.75, 7.215, 16.913], [7.813, 3.686, 14.953], [9.292, 0.255, 19.01], [6.604, 5.64, 16.683], [9.02, 5.863, 16.653], [4.638, 9.033, 15.096], [2.257, 7.113, 16.966], [6.864, 2.029, 20.674], [9.041, 8.556, 17.521], [3.008, 9.232, 19.408], [7.22, 8.638, 15.768], [10.239, 0.341, 16.24], [9.874, 5.565, 19.88], [9.812, 8.769, 20.518], [1.523, -0.212, 16.683], [11.779, -0.248, 18.774], [4.19, 3.033, 17.846], [8.101, 4.124, 16.788], [2.052, 3.308, 15.452], [6.069, 2.036, 13.086], [4.098, 3.237, 20.47], [5.246, 5.414, 19.126], [2.48, 0.452, 15.197], [6.663, 2.048, 14.901]]}, "run_times": ["melt and quench of 2 cells with the learned potential PET-MAD, 64 runs (169 atoms): 2,035 to 5,130 s each on 4 vCPUs (AMD EPYC, Intel Xeon).", "r²SCAN relaxation, 128 runs (169 atoms): 124 to 1,449 s each on 16 vCPUs (AMD EPYC, Intel Xeon).", "HSE06 single point, 4 runs (169 atoms): 440 to 736 s each on 16 vCPUs (AMD EPYC, Intel Xeon)."]}